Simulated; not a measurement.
{"formula": "Cu2ZnSnSe4", "space_group": "I-4", "property": "effective masses", "method": {"name": "r²SCAN without spin–orbit coupling or phonons, as the bare bands' conductivity masses, averaged over each edge's carriers at 300 K", "program": "The DFT code and BoltzTraP2 26.3.1", "known_error": "Our tests don't cover masses that fail their checks, or that are from a gap under 0.1 eV."}, "notes": ["Carrier masses, by BoltzTraP2 on the DFT code's bands in r²SCAN without spin–orbit coupling, whose gap is 0.08 eV. They are averaged over the carriers in all of a band edge's valleys at 300 K, with one relaxation time. The figures in these notes are only a guide, and aren't given as values.", "The remaining notes are on the crystal's structure and ground state.", "r²SCAN puts Cu's and Ag's filled d levels too high, so such a compound's gap is typically 0.6 to 1.1 eV too narrow, and can close."], "caution": "Some of these results are doubtful; see the notes after them.", "values": {"electron_mass_mₑ": null, "hole_mass_mₑ": null}, "structure": {"cell": {"a": 5.7, "c": 11.378}, "sites": [["Cu", "2a", 0, 0, 0], ["Cu", "2c", 0, 0.5, 0.25], ["Zn", "2b", 0, 0, 0.5], ["Sn", "2d", 0, 0.5, 0.75], ["Se", "8g", 0.2333, 0.259, 0.1201]], "relaxed_in": "r²SCAN", "starting_structure": "a calculated one from the Materials Project"}, "ground_state": {"method": "r²SCAN", "program": "dft", "energy_above_hull_meV_per_atom": 6, "magnetic_order": "none"}, "notes_on_the_results": {"notes": ["Electrons, whose edge lies at Γ: 0.045 mₑ in the ab plane and 0.040 along c, with a harmonic mean of 0.044. Their density-of-states mass, with all bands and valleys, is 0.033 mₑ. At the edge's own wavevector, the next band lies 1.85 eV higher. Among the states within 0.1 eV of the edge, that vertical distance falls to about 1.76 eV.", "Holes, whose edge lies at Γ: 0.68 mₑ in the ab plane and 0.65 along c, with a harmonic mean of 0.67. Their density-of-states mass, with all bands and valleys, is 1.12 mₑ. At the edge's own wavevector, the next band lies 0.04 eV lower. Among the states within 0.1 eV of the edge, that vertical distance falls to zero.", "With a gap under 0.1 eV the masses are unsure, since a slight error in the levels could close it, or change a light mass greatly."]}, "run_times": {"this_property": ["r²SCAN single point with band energies (8 atoms, 245 k-points, bands at 48 k-points): 30 s on 4 vCPUs (AMD EPYC).", "r²SCAN single point with band energies, 5 runs (8 atoms, 245 k-points): from 23 s (bands at 259 k-points) to 36 s (bands at 320 k-points) on 16 vCPUs, summing to 2.3 min.", "BoltzTraP2, band interpolation and Boltzmann transport (8 atoms, 4 bands, 776 irreducible k-points): 26 s on 4 vCPUs (Intel Xeon).", "Together these used 41 vCPU-minutes."]}}